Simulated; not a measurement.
{"formula": "K3AcNp2S6", "space_group": "C2/m", "property": "relaxed structure and formation energy", "method": {"name": "r²SCAN+rVV10", "program": "dft", "known_error": "On compounds of Pa to Cm in our tests, with or without rVV10, it missed over 50 measured formation enthalpies by 0.07 to 0.08 eV per atom and 147 volumes by 2.2% on average."}, "notes": ["A learned potential took the relaxation's first steps, and DFT finished it. No distortion of lower symmetry was looked for, except any that an order of spins or orbitals brings, so the crystal may be unstable against one.", "The values with spin–orbit coupling rest on a further run, with no atom moved and the spins started along c. All the others leave it out. With Pa to Cm we haven't tested the coupling's effect on the formation energy against measurement, and it can differ much between functionals and between programs.", "The hull is built from a list of measured and predicted phases of these elements, in the same method. Most of those were relaxed by a learned potential and then loosely by DFT, which in a few left the potential's cell as it was.", "In our tests the cohesive energies of Th to Cm missed by up to 1 eV per atom.", "A label such as K1 counts that element's sites, in the structure's order.", "The formation energy is relative to bcc K, fcc Ac, α-Np and orthorhombic S₈.", "Our list of phases has no other structure of this formula, so none was compared.", "A partly filled 5f shell has several states in r²SCAN, and a calculation can end in one that is up to 0.1 eV per atom above the lowest, with another gap and another ranking of the magnetic orders.", "The moments on neptunium are the spins alone, without the orbital moment, which opposes the spin and is usually as large or larger. The real moments on neptunium, and their order, may be quite different, or they may vanish.", "Actinium and neptunium have no stable isotopes, so this crystal is radioactive.", "With spin–orbit coupling a gap in r²SCAN+rVV10 is usually too narrow, so it needn't be nearer the real one than the gap without.", "r²SCAN+rVV10 can choose the wrong magnetic order, or give one to a crystal that really has none."], "caution": "Some of these results are doubtful; see the notes after them.", "structure": {"cell": {"a": 7.342, "b": 12.718, "c": 7.663, "beta": 108.67}, "sites": [["K", "2a", 0, 0, 0], ["K", "4g", 0, 0.3348, 0], ["Ac", "2d", 0, 0.5, 0.5], ["Np", "4h", 0, 0.1669, 0.5], ["S", "4i", 0.2238, 0, 0.7114], ["S", "8j", 0.2439, 0.3266, 0.711]], "relaxed_in": "r²SCAN+rVV10", "before_relaxation": {"source": "a calculated one from the Alexandria database", "space_group": "C2/m", "cell": {"a": 7.29, "b": 12.629, "c": 7.785, "beta": 108.26}, "sites": [["K", "2a", 0, 0, 0], ["K", "4g", 0, 0.3348, 0], ["Ac", "2d", 0, 0.5, 0.5], ["Np", "4h", 0, 0.1668, 0.5], ["S", "4i", 0.2167, 0, 0.7059], ["S", "8j", 0.2448, 0.3239, 0.7052]]}}, "values": {"formation_energy_eV_per_atom": -2.019, "energy_above_hull_meV_per_atom": 6, "cohesive_energy_eV_per_atom": 4.93, "band_gap_eV": 0.82, "gap_is_direct": false, "least_direct_gap_eV": 1.03, "density_g_per_cm3": 4.95, "volume_Å3_per_atom": 28.25, "magnetic_order": "ferromagnetic", "kind_of_order_is_decided_in_this_method": false, "net_moment_μB_per_formula_unit": 8.0, "formation_energy_with_spin_orbit_eV_per_atom": -1.985, "band_gap_with_spin_orbit_eV": 0.61, "dimensions_of_bonding": 3, "is_polar": false, "nearest_neighbours_Å": {"Np–S": 2.84, "Ac–S": 2.97, "K–S": 3.15}, "neighbours": {"K1": "6 S (2 at 3.15 and 4 at 3.26 Å) [KS₆ octahedron, angles 81 to 99°]", "K2": "6 S (2 at 3.16, 2 at 3.25 and 2 at 3.27 Å) [KS₆ octahedron, angles 81 to 99°]", "Ac": "6 S at 2.97 Å [AcS₆ octahedron, angles 84 to 96°]", "Np": "6 S (2 at 2.84 and 4 at 2.85 Å) [NpS₆ octahedron, angles 84 to 94°]", "S1": "2 Np at 2.85 Å, 1 Ac at 2.97 Å and 3 K (1 at 3.15 and 2 at 3.25 Å)", "S2": "2 Np at 2.84 and 2.85 Å, 1 Ac at 2.97 Å and 3 K (1 at 3.16, 1 at 3.26 and 1 at 3.27 Å)"}, "lowest_mixture_of_other_formulas": [{"formula": "KNpS2", "space_group": "R-3m", "share_of_atoms": 0.667, "formation_energy_eV_per_atom": -1.941, "structure_is_from": "Alexandria"}, {"formula": "KAcS2", "space_group": "R-3m", "share_of_atoms": 0.333, "formation_energy_eV_per_atom": -2.193, "structure_is_by_analogy": true}], "energy_above_that_mixture_meV_per_atom": 6}, "notes_on_the_results": {"notes": ["Through its 6 S, Ac shares edges with 6 Np. Through its 6 S, Np shares edges with 3 Ac and 3 Np. That count leaves out K.", "The magnetic order is undecided, since the lowest states are too close to rank with confidence.", "The gap depends on the order: in r²SCAN+rVV10 and on the same k-points, another state, with opposed spins and no net moment, has a gap that is 0.13 eV wider.", "The band gap is indirect, from Γ to the zone-boundary point k = (0, 1, 0). Both edges of the gap belong to the majority spin. The least direct gap within one spin lies at the zone-boundary point k = (0, 1, 0). r²SCAN puts the filled 5f levels of neptunium too high and the empty ones too low, so the real gap may be much wider than r²SCAN's. Here k is in the reciprocal axes of the conventional cell.", "A run with spin–orbit coupling can settle in several states, so it was started both afresh and from the saved density of a run without the coupling. The start from the density gives the values with the coupling, since it ended 181 meV per Np atom below the fresh start, which had a gap of 0.23 eV. These starts can't rule out a still lower state. Each run that read the density was on the DFT code, and its time includes a repeat of the run that saved it."]}, "run_times": {"relaxation_and_ground_state": ["The learned potential PET-OMat, first guess at the structure, which DFT may not use (12 atoms): 10 s on 4 vCPUs (AMD EPYC).", "r²SCAN+rVV10 single point, 4 runs (12 atoms, spin-polarised): from 39 s to 3.9 min (both of those: 36 k-points, light settings) on 4 vCPUs, summing to 7.6 min.", "r²SCAN+rVV10 single point, 14 runs (spin-polarised): from 16 s (12 atoms, 48 k-points, light settings) to 5.2 min (48 atoms, 12 k-points, light settings) on 16 vCPUs (Intel Xeon), summing to 19 min.", "r²SCAN+rVV10 relaxation (12 atoms, 4×4×4 k-mesh, spin-polarised, 6 steps): 2.9 min on 16 vCPUs (Intel Xeon).", "r²SCAN+rVV10 single point with band energies, 3 runs (12 atoms, spin-polarised): from 27 s (120 k-points, bands at 17 k-points) to 89 s (120 k-points, bands at 111 k-points) on 16 vCPUs, summing to 2.5 min.", "r²SCAN+rVV10+SOC single point with band energies, 2 runs (12 atoms, 36 k-points): 4.8 min (bands at 12 k-points) and 11 min (with a search for the band edges over many further k-points) on 16 vCPUs (Intel Xeon).", "r²SCAN+rVV10+SOC single point with band energies, 2 runs (12 atoms, 36 k-points): 15 min (bands at 12 k-points) and 42 min (with a search for the band edges over many further k-points) on 4 vCPUs (Intel Xeon).", "Together these used 15 vCPU-hours."]}}